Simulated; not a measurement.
{"formula": "KTaO3", "space_group": "Pm-3m", "property": "the electronic permittivity and Born charges in a chosen functional, on the same structure", "method": {"name": "the electrons' response, starting from the crystal as relaxed in r²SCAN", "program": "our DFT code", "settings": {"functional": "hse06"}, "run_in": "HSE06", "as_run": ["Our DFT code calculated the response to a field by perturbation theory in HSE06, on the structure from r²SCAN."], "by_quantity": ["birefringence: HSE06, on the structure from r²SCAN, of the electrons alone, at long wavelengths; in size", "electronic permittivity: HSE06, on the structure from r²SCAN", "refractive index: HSE06, on the structure from r²SCAN, of the electrons alone, at long wavelengths"], "in_general": "Perturbation theory in the chosen functional, with no U, gives the electrons' response to a uniform field, with local fields and exchange and correlation. The structure and magnetic order stay the ground state's, so a difference between functionals is the electrons' alone. Against about 20 crystals' measurements, the mean permittivity in PBEsol was typically 10% high, in r²SCAN 4% high and in HSE06 2% off, more at narrow gaps. Our DFT code, or in a repeat VASP, gives the permittivity and the Born charges, and our own scripts impose the crystal's symmetry and the charges' sum rule, and take square roots for the indices."}, "notes": ["Our DFT code calculated the response to a field by perturbation theory in HSE06, on the structure from r²SCAN."], "structure": {"cell": {"a": 3.99}, "sites": [["K", "1a", 0, 0, 0], ["Ta", "1b", 0.5, 0.5, 0.5], ["O", "3c", 0, 0.5, 0.5]], "relaxed_in": "r²SCAN", "starting_structure": "a measured one from the Crystallography Open Database"}, "values": {"electronic_permittivity_in_HSE06": 4.53, "refractive_index_in_HSE06": 2.128, "birefringence_in_HSE06": 0}, "notes_on_the_results": {"notes": ["Electronic permittivity ε∞, with the ions held: 4.53. Well below the gap and above the vibrations, the mean gives a refractive index of 2.128.", "Born charges in e, as means over directions: K +1.15, Ta +8.39, O −3.18 (principal values −6.27, −1.64 and −1.64)."]}, "run_times": {"this_calculation": ["Our DFT code, HSE06 single point (5 atoms, 54 k-points): 5 s on 16 vCPUs (Intel Xeon).", "Our DFT code, HSE06 DFPT permittivity and Born charges with their ground state (5 atoms, 54 k-points, 96-point k-mesh for the field's response in a reduced basis, 3×3×3 k-mesh for the exact exchange in that response): 72 s on 16 vCPUs (AMD EPYC).", "Together these used 21 vCPU-minutes."]}}